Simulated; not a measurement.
{"step": "HfHCp(NH)Cl* → HfCp(NH)Cl* + H*", "abbreviations": {"Cp": "cyclopentadienyl, C5H5"}, "face": "HfN(100)", "about": "Part of a network of reactions for the thermal atomic layer deposition of HfN on itself. The slab was cut from the crystal at rev-vdW-DF2's lattice (a = 4.529 Å), and is 6.9 Å thick, with its lowest 50% of atoms held and Hf and N outermost. In rev-vdW-DF2 it had the lowest surface energy of 6 endings with the film's own formula, of 6 low-index faces that aren't polar, each in its smallest cell. In rev-vdW-DF2's tests of this slab with Cl, CO and an adatom, a finer k-mesh than the energies' moved an energy of adsorption by up to 0.02 eV (1.1%), a wider cell (where the site was the same) by 0.01 eV (0.6%), and more held layers by 0.07 eV (3.0%), where the percentages are of those energies' mean size. Its low work function can bring the program's warning of density in the vacuum, but 7.5 Å more vacuum moved the energies of NH₃, NH₂ and Br by at most 0.001 eV (0.1% of their binding). Vibrations are taken on a rigid slab, so by the reduced mass the stretch of a bond to one of its N, other than H's, can be a quarter or more too low.", "method": "Plane-wave PAW DFT in our DFT code. rev-vdW-DF2 made the structures and vibrations, from starts that learned potentials proposed, and r²SCAN+rVV10, optB88-vdW and RPBE are single points on those structures. optB88-vdW is close kin to rev-vdW-DF2, so their agreement shows little, and RPBE has no dispersion, so it binds large fragments too weakly. A star marks what is adsorbed. Each fragment is alone in its cell on a clean face, where a film that grows is crowded and rough. Energies are electronic, with no zero-point energy unless they say so. The slab is Hf40N40, with its lowest 40 atoms held, in a cell of 1.03 nm² by 25 Å, with a dipole correction. Its k-mesh is 2×2 shifted for structures and 3×3 for energies, which are extrapolated from a Gaussian smearing of 0.2 eV. Each energy had a search for lower electronic states. rev-vdW-DF2's also tested for a magnet, and the other methods have spin only where it found one. Wavenumbers are with the slab held still, so by the reduced mass the stretch of a bond to one of its atoms is too low, by up to about half where that atom is much the lighter. Reactants and products are each at their lowest found, and apart, from runs that aren't among those timed here. Atoms count as bonded within 1.22 times the sum of their covalent radii plus 0.1 Å, and hollows of different stacking aren't told apart.", "search": "The learned potential PET-MAD began 18 scans and 40 guesses with the bonds half made, and refined the lowest, which it also tried at 24 other places. Another learned potential climbed from 32 copies of the lowest tops. DFT tried 3 of the lowest paths, and a lower one may exist. Moves between sites and conformers are taken to be faster than the step. One calculator jumped between all these structures, which is the likely cause of any warning on its trajectory's energy.", "known_errors": ["Against 15 barriers of small molecules on Ru, Rh, Ir and NiAl, derived from measurements (three are those of functionals that match molecular beams, one of them RPBE), the mean absolute error was 0.41 eV (46% of the mean size) in rev-vdW-DF2, 0.50 (55%) in r²SCAN+rVV10, 0.35 (39%) in optB88-vdW and 0.16 (18%) in RPBE. On average rev-vdW-DF2 put the 7 from the gas 0.56 eV (77%) too low, the 5 splittings on the surface 0.29 eV (31%) too low and the 3 recombinations 0.28 eV (22%) too high. In rev-vdW-DF2, 29 differences between them of over 0.2 eV (0.87 on average) were 58% off, and 86% had the right sign. So rev-vdW-DF2 missed our pass mark (0.2 eV and 25%, with differences under 50% off and 85% right in sign). RPBE met it. Trends between faces are barely tested. No measured case had a halogen, a precursor or a large ligand, or was on Mo or a silicide.", "In all 26 whole reactions that were checked against tabulated enthalpies (of metal halides, carbonyls and RuO₄), all four methods put the way from the gaseous precursor to the film too far uphill, by a mean 1.6 to 1.9 eV a molecule (47% to 57% of the mean size). Their spread doesn't show this error, and how it's shared among the steps is unknown.", "A random 162 steps were searched again on PET-MAD alone, about three times as hard and from another seed. In rev-vdW-DF2 its top was over 0.1 eV lower (about 14% of a typical barrier) in 24, and that much higher in 11. Only 10 of the lower ones were converged saddles that lead to the products, and those were at most 0.5 eV lower.", "As a test of the program alone, VASP made r²SCAN+rVV10 single points on the same structures for 1099 steps of smaller fragments without spin. Its barriers differed from our DFT code's by a mean 0.004 eV (0.6% of their mean size), and by at most 0.03."], "outcome": "The top is a saddle that was converged on DFT's forces, with a negative curvature along its mode. DFT relaxations from its two sides gave the structures before and after it. Those could stop at 0.05 eV/Å, so either may be a shelf and no true minimum.", "top_above_the_reactants_eV": {"rev-vdW-DF2": 0.71, "r²SCAN+rVV10": 0.76, "optB88-vdW": 0.73, "RPBE": 0.84, "range": "0.13 eV, 17% of their mean size (0.05 eV without RPBE)"}, "reaction_energy_eV": {"rev-vdW-DF2": 0.46, "r²SCAN+rVV10": 0.45, "optB88-vdW": 0.45, "RPBE": 0.47, "range": "0.02 eV, 4% of their mean size (0.01 eV without RPBE)", "signs": "agree"}, "rates": {"about": "By transition-state theory, at kT/h over the highest in free energy of the top and the two sides, with no tunnelling, diffusion or count of equivalent paths. Where two fragments meet, a constant is per site, and is to be multiplied by both coverages. The adsorbate's atoms vibrate harmonically on a rigid slab, with imaginary modes and those under 50 cm⁻¹ raised to that, which understates the entropy of what is loosely bound.", "°C": [200, 300, 400], "forward": {"rev-vdW-DF2_zero_point_change_to_the_top_eV": -0.08, "rev-vdW-DF2_prefactor_over_the_top_at_300_°C_per_s": "7.0e+12", "log10_rate_constant_per_s": {"rev-vdW-DF2": [6.1, 7.3, 8.2], "r²SCAN+rVV10": [5.5, 6.8, 7.8], "optB88-vdW": [5.9, 7.2, 8.0], "RPBE": [4.7, 6.2, 7.2], "range": [1.4, 1.1, 1.0], "range_without_RPBE": [0.6, 0.5, 0.4]}}, "backward": {"rev-vdW-DF2_zero_point_change_to_the_top_eV": -0.02, "rev-vdW-DF2_prefactor_over_the_top_at_300_°C_per_s": "4.8e+12", "log10_rate_constant_per_s": {"rev-vdW-DF2": [10.2, 10.6, 11.0], "r²SCAN+rVV10": [9.5, 10.1, 10.5], "optB88-vdW": [9.9, 10.4, 10.7], "RPBE": [8.9, 9.6, 10.1], "range": [1.3, 1.0, 0.9], "range_without_RPBE": [0.7, 0.5, 0.5]}}}, "in_rev-vdW-DF2": {"apart": {"HfHCp(NH)Cl*": "Hf to 4 Hf and 1 N; Cl to 1 Hf; H to 1 Hf; N to 1 Hf", "HfCp(NH)Cl*": "Hf to 4 Hf and 1 N; Cl to 1 Hf; N to 1 Hf", "H*": "H to 1 Hf"}, "along_the_path": {"before": {"eV_against_the_top_on_the_structures_mesh": -0.72, "parting_Hf1–H13_Å": 2.08, "bonded": "Hf to 4 Hf and 1 N; Cl to 1 Hf; H to 1 Hf; N to 1 Hf"}, "top": {"eV_against_the_top_on_the_structures_mesh": 0.0, "parting_Hf1–H13_Å": 3.56, "bonded": "Hf to 4 Hf and 1 N; Cl to 1 Hf; H to 1 Hf; N to 1 Hf"}, "after": {"eV_against_the_top_on_the_structures_mesh": -0.01, "parting_Hf1–H13_Å": 3.85, "bonded": "Hf to 4 Hf and 1 N; Cl to 1 Hf; H to 2 Hf; N to 1 Hf"}}, "at_the_top": {"bonds_to_the_slab_Å": {"Hf1–N(s)": [2.21], "Hf1–Hf(s)": [3.1, 3.24, 3.29, 3.33], "Cl12–Hf(s)": [2.61], "H13–Hf(s)": [2.05], "N14–Hf(s)": [2.08]}, "own_bonds_Å": {"Hf1–C2": 2.5, "Hf1–C4": 2.45, "C2–C4": 1.44, "Hf1–C6": 2.49, "C4–C6": 1.43, "Hf1–C8": 2.53, "C6–C8": 1.41, "Hf1–C10": 2.52, "C2–C10": 1.41, "C8–C10": 1.43, "Hf1–Cl12": 2.53, "Hf1–N14": 2.01}, "bader_charge_e": -1.12, "bader_charges_e": {"Hf1": 1.87, "C2": -0.16, "C4": -0.27, "C6": -0.12, "C8": -0.15, "C10": -0.15, "Cl12": -0.72, "N14": -1.42}, "work_function_eV": {"clean": 2.87, "with_it": 3.17}, "d_band_centre_of_the_bonded_atoms_when_clean_eV": 1.44, "largest_move_of_a_slab_atom_Å": 0.24, "wavenumbers_cm-1": "177i 51 65 68 81 88 110 136 187 226 264 265 278 291 445 506 586 597 600 669 753 766 778 792 822 827 863 870 975 989 1039 1049 1101 1110 1230 1328 1354 1403 1418 3005 3126 3131 3141 3149 3442", "structure_Å": "Hf1 0.00 0.00 2.26; C2 0.54 -2.24 3.23; H3 0.17 -3.14 2.74; C4 1.77 -1.56 2.92; H5 2.59 -1.97 2.33; C6 1.88 -0.46 3.83; H7 2.70 0.24 3.87; C8 0.72 -0.43 4.65; H9 0.50 0.30 5.41; C10 -0.11 -1.53 4.26; H11 -1.09 -1.77 4.68; Cl12 -2.36 0.86 2.57; H13 -2.44 -2.51 1.62; N14 0.88 1.81 2.16; H15 1.38 2.30 2.90; Hf(s) 1.96 -1.12 -0.06; Hf(s) -1.20 -2.15 0.02; Hf(s) 0.94 2.00 0.09; Hf(s) -2.16 0.96 -0.03; N(s) -0.11 -0.06 0.06"}}, "run_times": ["a search for a fragment's poses with the learned potential PET-MAD (95 atoms): 634 s on 16 vCPUs (AMD EPYC).", "a search for a step's saddles with the learned potential PET-MAD (95 atoms): 557 s on 16 vCPUs (Intel Xeon).", "rev-vdW-DF2 search for a saddle and its ends in our DFT code, with the learned potential PET-MAD choosing the steps, 2 runs (95 atoms): 1,090 to 1,159 s each on 16 vCPUs (Intel Xeon).", "rev-vdW-DF2 relaxation of a slab in our DFT code (80 atoms): 41 s on 16 vCPUs (AMD EPYC).", "rev-vdW-DF2 single point on a slab in our DFT code, with a search for lower electronic states, 3 runs (80 to 95 atoms): 50 to 1,046 s each on 16 vCPUs (AMD EPYC, Intel Xeon).", "r²SCAN+rVV10 single point on a slab in our DFT code, with a search for lower electronic states, 2 runs (80 to 95 atoms): 185 to 1,651 s each on 16 vCPUs (AMD EPYC, Intel Xeon).", "optB88-vdW single point on a slab in our DFT code, with a search for lower electronic states, 2 runs (80 to 95 atoms): 68 to 88 s each on 16 vCPUs (AMD EPYC).", "RPBE single point on a slab in our DFT code, with a search for lower electronic states, 2 runs (80 to 95 atoms): 60 to 246 s each on 16 vCPUs (AMD EPYC, Intel Xeon).", "searches for saddles and their ends with a learned potential, and not DFT (95 atoms): 30 s on one shared H100.", "rev-vdW-DF2 force constants of an adsorbate by finite differences in our DFT code, 3 runs (95 atoms): 1,067 to 1,985 s each on 16 vCPUs (Intel Xeon)."]}